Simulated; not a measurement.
{"formula": "PdC10N2H10Cl4", "space_group": "C2/m", "property": "spin–orbit splittings at the band edges", "method": {"name": "r²SCAN with spin–orbit coupling", "program": "dft", "known_error": "In our tests on 11 semiconductors with no atom heavier than tellurium, r²SCAN's split-off energies were typically 5% under the measured ones (in Carrier and Wei, arXiv:cond-mat/0403409), while its gaps are usually too narrow, and its spin splittings have had only one test against measurement (Sakano et al., arXiv:1205.3005)."}, "notes": ["The bands, and so the gap, were made self-consistent with spin–orbit coupling, with no atom moved.", "The crystal has an inversion, which with time reversal keeps every level twofold, so no band's spins are split.", "Coordinates of k are in the reciprocal axes of the conventional cell."], "caution": "The crystal's structure or ground state is in some doubt; see the notes after the results.", "values": {"r²SCAN_gap_without_the_coupling_eV": 1.36, "r²SCAN_gap_with_the_coupling_eV": 1.29, "valence_top_at": "zone-boundary point k = (0, 1, 0)", "conduction_bottom_at": "near k = (0.31, 0, −0.48)", "valence_spin_splitting_meV": 0, "valence_spin_splitting_coefficient_α_eV_Å": 0, "conduction_spin_splitting_meV": 0, "conduction_spin_splitting_coefficient_α_eV_Å": 0}, "structure": {"cell": {"a": 10.042, "b": 11.738, "c": 6.743, "beta": 130.19}, "sites": [["N", "4i", 0.2841, 0, 0.8389], ["H", "4i", 0.2175, 0, 0.6418], ["H", "8j", 0.0541, 0.3156, 0.6834], ["H", "8j", 0.2088, 0.3243, 0.1544], ["Pd", "2a", 0, 0, 0], ["C", "4i", 0.4553, 0, 0.3604], ["C", "8j", 0.0884, 0.3979, 0.7764], ["C", "8j", 0.1746, 0.3999, 0.0382], ["Cl", "8j", 0.1105, 0.1393, 0.3133]], "relaxed_in": "r²SCAN+rVV10", "starting_structure": "a measured one from the Crystallography Open Database"}, "ground_state": {"method": "r²SCAN+rVV10", "program": "dft", "energy_above_hull_meV_per_atom": 180, "magnetic_order": "none"}, "notes_on_the_results": {"notes": ["Without the coupling, neither edge is a threefold level that lies clear of the other bands, so no split-off energy is given.", "The remaining notes are on the crystal's structure and ground state.", "In our tests on crystals of molecules, so narrow a gap in r²SCAN+rVV10 was typically 25 to 40% narrower than HSE06's."]}, "run_times": {"this_property": ["r²SCAN single point (27 atoms, 36 k-points): 5 s on 4 vCPUs (AMD EPYC).", "r²SCAN single point (27 atoms, 150 k-points): 5 s on 16 vCPUs (AMD EPYC).", "r²SCAN single point with band energies, 3 runs (27 atoms, 36 k-points): from 7 s (bands at 48 k-points) to 12 s (bands at 87 k-points) on 16 vCPUs (Intel Xeon), summing to 29 s.", "r²SCAN+SOC single point with band energies (27 atoms, 36 k-points, with a search for the band edges over many further k-points): 8 s on 16 vCPUs (AMD EPYC).", "Together these used 12 vCPU-minutes."]}}